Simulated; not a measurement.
{"formula": "GeI2", "space_group": "P-3m1", "property": "lattice thermal conductivity", "of": {"temperature_K": 300}, "method": {"name": "the phonons' Boltzmann equation with three-phonon, four-phonon and isotope scattering, and wave-like tunnelling between branches, on forces from r²SCAN+rVV10", "program": "The DFT code, phono3py 4.13 and FourPhonon 1.3, with our own scripts for the force constants", "known_error": "In our tests near 300 K, some in PBEsol, crystals that were too anharmonic for this method or had imaginary modes came out at 0.3 to 4 times the measured value."}, "notes": ["Wavevectors q are in the reciprocal axes of the conventional cell.", "The values leave out spin–orbit coupling.", "The remaining notes are on the crystal's structure and ground state.", "The gap of a halide in r²SCAN+rVV10 is typically 25 to 35% too narrow, by our tests.", "With spin–orbit coupling a gap in r²SCAN+rVV10 is usually too narrow, so it needn't be nearer the real one than the gap without."], "caution": "Some of these results are doubtful; see the notes after them.", "structure": {"cell": {"a": 4.223, "c": 6.895}, "sites": [["Ge", "1a", 0, 0, 0], ["I", "2d", "1/3", "2/3", 0.2534]], "relaxed_in": "r²SCAN+rVV10", "starting_structure": "a calculated one from the Materials Cloud three-dimensional crystals database, as copied in the data set Massive Atomic Diversity"}, "values": {"conductivity_W_per_m_K": null}, "ground_state": {"method": "r²SCAN+rVV10", "program": "dft", "energy_above_hull_meV_per_atom": 0, "magnetic_order": "none"}, "notes_on_the_results": {"notes": ["The conductivity isn't settled, since at 300 K the calculated widths of its phonons are on average 13.7% of their frequencies, and we trust this perturbation theory only up to 8%. The fitted force constants give no imaginary phonon.", "The solution itself came to 1.09 W/(m K), as a mean over directions. That and the figures below may be far off, and count as no values. In our tests, crystals that were too anharmonic mostly came out at 0.4 to 0.9 times their measured conductivities, but CuI at 4 times. The force constants were fitted to the forces in 96 randomly displaced supercells, with Born charges found by perturbation theory with r²SCAN.", "By direction, the solution came to 1.42 W/(m K) in the plane of a and b, and 0.44 along c. Across weak bonds the value is the least sure: in three layered crystals, other random supercells moved it by 11 to 24%, and the ratio of the best direction to the worst by up to 37%.", "The heat capacity is 1.15 MJ/(m³ K). In displacements as large as classical thermal motion's, the cubic forces are 24% of the harmonic ones. The strongest bonds set that figure, which says little of a loosely held atom. Over all the modes, most of which carry little heat, the phonons' widths are on average 13.7% of their frequencies. Four-phonon collisions make 16% of the scattering of those that carry the heat.", "Half of the heat is carried by phonons below 34 cm⁻¹, and nine tenths below 101, in a spectrum that reaches 187. Half is carried by free paths of over 12 nm, in modes that hold 3.5% of the heat capacity. Half is carried by phonons that are faster than 1.6 km/s, and half by those that live longer than 7.1 ps. These medians follow whichever modes still carry the heat, so more scattering can raise them. Those figures are of the mean over directions. In the worst one, half of the heat is carried by modes that hold 0.41% of the heat capacity, and the carriers' velocities have a median component that way of 1.1 km/s, and their lifetimes a median of 14 ps. In the best, those are 2.3%, 1.3 km/s and 6.8 ps.", "By frequency, in steps of 20 cm⁻¹ from zero, the shares of the heat are 22, 42, 18, 6, 3, 4 and 4%, with 2% above 140. By branch, counted from the lowest at each wavevector, the first 6 carry 29, 26, 27, 3, 2 and 0%, and the other 3 together 12%.", "These are the 8 modes with the largest shares of the heat on this mesh of 5,733 wavevectors, each with its number of equivalent wavevectors, its frequency, speed and lifetime, and their joint share: branch 3 at q = (1/21, 0, 0), ×6, 13 cm⁻¹, 2.9 km/s, 25 ps, 1.7%; branch 3 at q = (1/21, 0, 1/13), ×6, 13 cm⁻¹, 2.6 km/s, 29 ps, 1.3%; branch 2 at q = (1/21, 0, 0), ×6, 8 cm⁻¹, 1.8 km/s, 38 ps, 1.0%; branch 3 at q = (0, 1/21, 1/13), ×6, 15 cm⁻¹, 2.8 km/s, 19 ps, 1.0%; branch 3 at q = (0, 0, 1/13), ×2, 8 cm⁻¹, 2.2 km/s, 77 ps, 0.9%; branch 3 at q = (1/21, 1/21, 1/13), ×12, 23 cm⁻¹, 2.7 km/s, 11 ps, 0.9%; branch 2 at q = (0, 1/21, 1/13), ×6, 8 cm⁻¹, 1.6 km/s, 53 ps, 0.9%; branch 1 at q = (0, 1/21, 1/13), ×6, 8 cm⁻¹, 1.5 km/s, 44 ps, 0.7%. The modes nearest Γ also stand for the longer waves that the mesh misses, so their shares, and those of the lowest frequencies, depend on the mesh. The four-phonon rates are sampled at random, so the lifetime and share of a mode that is scattered mostly that way can be far off.", "It would be 23% higher without four-phonon scattering, the same with one isotope of each element, and 1% lower by relaxation times, which treat every collision as resisting the flow. Tunnelling between modes gives 13% of it, or 0.14 W/(m K), which is left out of the shares of the heat above. Our own correction for the longest sound waves, which phono3py's mesh samples poorly, gives 4% of the conductivity. In grains of 100 nm, whose walls scatter every phonon, it is 0.96 W/(m K), or 88% as much. That includes 0.14 W/(m K) of tunnelling, which was calculated again with the walls' scattering added to the modes' widths. Of the heat in those grains, tunnelling aside, half is carried below 35 cm⁻¹ and nine tenths below 109, and the lowest three branches carry 79%. With tunnelling, the conductivity within such a grain is 1.26 W/(m K) along a, 1.26 along b and 0.36 along c. Tunnelling isn't calculated again for the mean values without four-phonon scattering and with one isotope of each element, but is held at 0.14 W/(m K).", "By the fitted force constants, the lowest optical mode at Γ is 61 cm⁻¹, moving the atoms mostly perpendicular to c, with 78% of its kinetic energy on Ge and 22% on I; and the lowest mode of the waves that double the cell, at A, is 17 cm⁻¹, moving the atoms mostly perpendicular to c, with 69% of its kinetic energy on I and 31% on Ge. Under 40 cm⁻¹ the fit can be off by tens of cm⁻¹, and can hide a weak instability. A mode can be low because its atoms are heavy, so these shares needn't show which atom is held most loosely.", "At 300 K its phonons are strongly damped. Heat then also shifts their frequencies, which is left out, and can change the value by a third or more.", "A separate calculation of its harmonic spectrum, by frozen waves, found no imaginary mode at its own wavevectors."]}, "run_times": {"this_property": ["Drawing of randomly displaced supercells: 6 s on 4 vCPUs (Intel Xeon).", "r²SCAN+rVV10 single point, 26 runs: from 12 s (27 atoms, 3 k-points) to 25 s (24 atoms, 2×2×2 k-mesh) on 4 vCPUs (AMD EPYC), summing to 8.6 min.", "r²SCAN+rVV10 single point, 74 runs: from 8 s (21 atoms, 12 k-points) to 19 s (30 atoms, 12 k-points) on 16 vCPUs (AMD EPYC), summing to 16 min.", "r²SCAN DFPT permittivity and Born charges with their ground state (3 atoms, 196 k-points, further k-points of its own for the field's response): 13 s on 4 vCPUs (AMD EPYC).", "phono3py and FourPhonon, phonon Boltzmann transport with three-phonon scattering and randomly sampled four-phonon processes, after a fit of force constants to given forces (3 atoms, 5,733 three-phonon q-points): 5.6 min on 16 vCPUs (Intel Xeon).", "Together these used 6.2 vCPU-hours."]}}